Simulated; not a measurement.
{"property": "XPS core-level shifts at a defect", "host": "cubic BN", "formula": "BN", "space_group": "F-43m", "defect": "N on a site of B", "symbol": "N_B(+2)", "charge": 2, "series": ["Core-level shifts of the host's atoms around native defects in cubic BN"], "method": "Every value is calculated by DFT, and not measured, in the plane-wave PAW program VASP 6.6.1. The cell has 216 sites, on a lattice from r²SCAN in our DFT code, with one mean-value k-point, a cutoff of 410 eV and the PAW files B_GW and N. The start is the lowest state of this charge in an earlier search of many sites, shapes and spins, in r²SCAN and HSE06. Its relaxation is in the meta-GGA r²SCAN, as a closed shell. That state's bonds, charges and core levels are used to choose at most three atoms, within 5.5 Å of the defect. On that structure, r²SCAN, the screened hybrid HSE06 and the GGA PBEsol give each one's binding energy as the difference of two total energies (ΔSCF), without and with a whole core hole. Its electron leaves the cell, the valence electrons relax, and the atoms and the other core electrons are held. The hole has no spin, and there is no spin–orbit coupling. Such an energy holds a constant of the PAW file, so only its shift is given, from a reference in the same supercell. Our own code aligns each cell with the perfect one by its far atoms' core levels, and takes out the potential of a charged defect's images, as Kumagai and Oba's point charges (Phys. Rev. B 89, 195205) in the crystal's calculated static permittivity. Bader charges are from critic2, with the smooth valence density summed in the whole density's basins, so they can differ from all-electron ones. The warm-ups start from neutral atoms' density, which in a charged cell draws a harmless warning from VASP's mixer (BRMIX).", "definitions": "A positive shift is to a higher binding energy. It's that between two peaks of one sample, with one Fermi level, in the limit of few defects. A defect that moves the Fermi level also moves all the peaks together, which isn't counted. A charged defect's own potential is counted, with no screening by free carriers or by a nearby defect of the other sign. The initial-state part is from the Kohn–Sham core level in the ground state, and the screening part is the rest, which is negative where the electrons screen the hole better than at the reference. The final state is the one that an SCF with a closed shell reached, and there are no satellites, widths or intensities. Few atoms lie beside a dilute defect, so a shift doesn't show that its peak could be seen. A small v is a vacancy.", "lab_check": "This method missed its lab check, whose mark was a mean miss of 25%. On 36 shifts of a host's atom with one or two known bonds changed, r²SCAN's mean miss was 0.63 eV, or 56% of the measured shifts' mean size (59% in HSE06 and 52% in PBEsol). Of the 34 that were measured at 0.3 eV or more, it gave 33 the right sign and 1 almost no shift, but it gave the smaller shift of Si–H in silicon the wrong sign. All are lines of O, C, Si, Ge or As, so no metal's line was checked, and none was measured at a lone defect in a bulk crystal. They are of the same bond at a surface, at an interface or in a film, where its strain, screening and charge differ. Our shift was too large in 13 of the 14 where our defect was charged (mostly O–H), and too small in 15 of the 22 where it was neutral. On 6 shifts between two forms of a guest, mostly in heavily doped or implanted samples, r²SCAN's mean miss was 2.55 eV (89%), with every sign right. Most of that miss is from two shifts in SiO₂ between forms of opposite charge, which it made about 2.5 times too large.", "known_error": "In our tests in r²SCAN, a cell about twice as large moved 35 shifts at 16 charged defects by a mean 0.02 eV (1.5% of their mean size) and at most 0.08, and 12 shifts at 6 neutral ones by a mean 0.04 eV (6%) and at most 0.15, at a deep defect in silicon. A cutoff of 600 eV with harder PAW files for the light elements moved 20 shifts by a mean 0.01 eV (0.7%). Like atoms' core levels in the perfect cells differ by up to 0.04 eV, and mostly by under 0.01, so a shift of under 0.1 eV means little. Searching 47 defects again, with three times the random moves, found a state that was over 0.1 eV lower at 5 of their 154 stable charges (3%), all in oxides.", "notes": ["In our test on one pair of gas molecules, the frozen core of this PAW file for B made the B 1s shift 7% larger than all-electron ΔSCF's in PySCF."], "lines": [{"line": "N 1s", "atom": "N1", "which": "part of the defect itself, on no site of N's own or sharing one", "neighbours_in_r²SCAN": "4 N at 1.52 Å", "Bader_charge_in_r²SCAN_e": 0.09, "against": "the line of N in the perfect crystal", "note": "With the hole the far atoms feel only part of the charge that they do of a hole in the perfect crystal (68% in PBEsol). So some charge may have fallen towards that hole, or another final state may lie close by, and this shift is less sure.", "shift_eV": {"r²SCAN": 8.1, "HSE06": 8.37, "PBEsol": 7.93}, "agreement_between_methods": "The three methods agree on the sign. They span 0.44 eV, or 5% of their mean size.", "parts_in_r²SCAN_eV": {"initial_state": 9.2, "screening": -1.1}, "alignment_and_images_included_in_r²SCAN_eV": 1.05, "reference_sites_in_r²SCAN": [{"neighbours": "4 B at 1.56 Å", "Bader_charge_e": -2.19}]}, {"line": "B 1s", "atom": "B7", "which": "of the B at and around the defect, the one with the largest initial-state shift, which is on or near a site of its own, 2.6 Å from the nearest part of the defect", "neighbours_in_r²SCAN": "4 N at 1.54 to 1.63 Å", "Bader_charge_in_r²SCAN_e": 2.2, "against": "the line of B in the perfect crystal", "shift_eV": {"r²SCAN": 1.57, "HSE06": 1.61, "PBEsol": 1.57}, "agreement_between_methods": "The three methods agree on the sign. They span 0.04 eV, or 3% of their mean size.", "parts_in_r²SCAN_eV": {"initial_state": 1.57, "screening": 0.0}, "alignment_and_images_included_in_r²SCAN_eV": 1.0, "reference_sites_in_r²SCAN": [{"neighbours": "4 N at 1.56 Å", "Bader_charge_e": 2.19}]}], "structure_in_r²SCAN": {"shape": "One N lies on a 4-fold site of B, with 4 N at 1.52 Å.", "largest_force_eV_per_Å": 0.01, "triplet_above_the_closed_shell_at_this_structure_and_k_point_eV": 4.12, "nearest_and_most_shifted_atoms": {"columns": "atom, x, y and z (Å from the defect's middle), Bader charge (e), and initial-state shift (eV; B 1s and N 1s) from its own site in the perfect crystal, or for one of the defect's own atoms from its reference", "rows": ["N1 0.000 0.000 0.000 +0.09 +9.20", "N2 0.875 -0.874 -0.875 -1.34 +3.89", "N3 0.875 0.875 0.875 -1.34 +3.89", "N4 -0.874 0.875 -0.875 -1.34 +3.89", "N5 -0.875 -0.875 0.876 -1.34 +3.88", "B6 1.825 -1.825 0.043 +2.20 +1.57", "B7 -1.825 -0.042 -1.825 +2.20 +1.57", "B8 -0.042 -1.825 -1.825 +2.20 +1.57", "B9 -0.042 1.825 1.825 +2.20 +1.57", "B10 1.825 -0.042 1.825 +2.20 +1.57", "B11 -1.825 1.825 0.043 +2.20 +1.57", "B12 -1.825 -1.825 -0.042 +2.20 +1.56", "B13 -1.825 0.043 1.825 +2.20 +1.57", "B14 0.043 -1.825 1.825 +2.20 +1.56", "B15 1.825 1.825 -0.043 +2.20 +1.56", "B16 1.825 0.043 -1.825 +2.20 +1.56"]}, "primitive_cell_Å": ["1.8049 -1.8049 0.0000", "-1.8049 0.0000 -1.8049", "1.8049 1.8049 0.0000"], "supercell_matrix": [[-3, 0, 3], [-3, 0, -3], [-3, -6, -3]], "nearest_image_Å": 10.8}, "run_times": ["r²SCAN relaxation in VASP, with core levels and a triplet's single point (216 atoms): 258 s on 16 vCPUs (AMD EPYC).", "r²SCAN relaxation of the perfect cell in VASP, with core levels (216 atoms): 154 s on 16 vCPUs (AMD EPYC).", "r²SCAN single point in VASP, and its Bader charges in critic2, 2 runs (216 atoms): 103 to 168 s each on 16 vCPUs (AMD EPYC).", "r²SCAN single points without a core hole and with each, in VASP, from a semilocal warm-up, 3 runs (216 atoms): 161 to 455 s each on 16 vCPUs (AMD EPYC).", "HSE06 single point without a core hole, in VASP, from a semilocal warm-up, 2 runs (216 atoms): 435 to 555 s each on 16 vCPUs (AMD EPYC, Intel Xeon).", "HSE06 single point with a core hole, in VASP, from a semilocal warm-up, 4 runs (216 atoms): 319 to 710 s each on 16 vCPUs (AMD EPYC, Intel Xeon).", "PBEsol single points without a core hole and with each, in VASP, from a semilocal warm-up, 3 runs (216 atoms): 101 to 264 s each on 16 vCPUs (AMD EPYC, Intel Xeon).", "PBEsol single point without a core hole, in VASP, from a semilocal warm-up (216 atoms): 150 s on 16 vCPUs (AMD EPYC)."]}